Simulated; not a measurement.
{"formula": "Eu2ZnVO2S2", "space_group": "P3m1", "property": "relaxed structure and formation energy", "method": {"name": "r²SCAN", "program": "dft", "known_error": "On magnetic metals in our tests, it missed measured formation enthalpies by 0.08 eV per atom and volumes by 2% on average. Its competing phases and elements may have used any of our builds. Put on one zero, their energies agreed within 0.13 meV per atom in nine of ten, but about one magnetic run in fifty ended in another state."}, "notes": ["A learned potential took the relaxation's first steps, and DFT finished it. No distortion of lower symmetry was looked for, except any that an order of spins or orbitals brings, so the crystal may be unstable against one.", "The hull is built from a list of measured and predicted phases of these elements, in the same method. Most of those were relaxed by a learned potential and then loosely by DFT, which in a few left the potential's cell as it was.", "In our tests the cohesive energies of 22 transition metals missed by 0.4 eV per atom on average, and a compound carries its elements' errors in proportion.", "A label such as Eu1 counts that element's sites, in the structure's order.", "Our list of phases has no other structure of this formula, so none was compared.", "r²SCAN can make the volume of a compound of divalent Eu 5% too small.", "r²SCAN can give a metal moments that are too large, or that the real one lacks, and can choose the wrong order."], "caution": "Some of these results are doubtful; see the notes after them.", "structure": {"cell": {"a": 3.823, "c": 11.668}, "sites": [["Eu", "1a", 0, 0, 0], ["Eu", "1b", "1/3", "2/3", 0.5039], ["Zn", "1c", "2/3", "1/3", 0.2388], ["V", "1c", "2/3", "1/3", 0.7357], ["O", "1c", "2/3", "1/3", 0.0771], ["O", "1c", "2/3", "1/3", 0.571], ["S", "1a", 0, 0, 0.3164], ["S", "1b", "1/3", "2/3", 0.8272]], "relaxed_in": "r²SCAN", "before_relaxation": {"source": "a calculated one from the Open Quantum Materials Database", "space_group": "P3m1", "cell": {"a": 3.815, "c": 11.689}, "sites": [["Eu", "1a", 0, 0, 0], ["Eu", "1b", "1/3", "2/3", 0.4863], ["Zn", "1c", "2/3", "1/3", 0.2294], ["V", "1c", "2/3", "1/3", 0.7231], ["O", "1c", "2/3", "1/3", 0.068], ["O", "1c", "2/3", "1/3", 0.5566], ["S", "1a", 0, 0, 0.3081], ["S", "1b", "1/3", "2/3", 0.8226]]}}, "values": {"formation_energy_eV_per_atom": -2.081, "energy_above_hull_meV_per_atom": 222, "cohesive_energy_eV_per_atom": 4.84, "band_gap_eV": 0.0, "states_at_fermi_level_per_eV_per_atom": 0.33, "unenhanced_sommerfeld_coefficient_mJ_per_K2_per_mol_of_atoms": 0.78, "density_g_per_cm3": 5.81, "volume_Å3_per_atom": 18.46, "magnetic_order": "antiferromagnetic", "kind_of_order_is_decided_in_this_method": false, "net_moment_μB_per_formula_unit": 0.0, "dimensions_of_bonding": 3, "is_polar": true, "nearest_neighbours_Å": {"Zn–O": 1.89, "V–O": 1.92, "Eu–O": 2.34, "Zn–S": 2.39, "V–S": 2.45}, "neighbours": {"Eu1": "3 O at 2.38 Å and 3 S at 2.99 Å [EuO₃S₃ octahedron, angles 79 to 107°; 1 more S at 3.69 Å]", "Eu2": "3 O at 2.34 Å and 3 S at 3.11 Å [EuO₃S₃ octahedron, angles 76 to 109°; 1 more S at 3.77 Å]", "Zn": "1 O at 1.89 Å and 3 S at 2.39 Å [ZnOS₃ tetrahedron]", "V": "1 O at 1.92 Å and 3 S at 2.45 Å [VOS₃ tetrahedron, angles 102 to 116°]", "O1": "1 Zn at 1.89 Å and 3 Eu at 2.38 Å", "O2": "1 V at 1.92 Å and 3 Eu at 2.34 Å", "S1": "3 Zn at 2.39 Å and 3 Eu at 3.11 Å", "S2": "3 V at 2.45 Å and 3 Eu at 2.99 Å"}, "shortest_distances_of_other_pairs_Å": {"Eu–V": 3.49, "Eu–Zn": 3.55, "Eu–Eu": 3.82, "Zn–Zn": 3.82, "V–V": 3.82}, "lowest_mixture_of_other_formulas": [{"formula": "EuS", "space_group": "Fm-3m", "share_of_atoms": 0.405, "formation_energy_eV_per_atom": -2.456, "structure_is_from": "the Materials Project"}, {"formula": "V2O3", "space_group": "C2/c", "share_of_atoms": 0.208, "formation_energy_eV_per_atom": -2.653, "structure_is_from": "the Materials Project"}, {"formula": "EuVO3", "space_group": "Pnma", "share_of_atoms": 0.208, "formation_energy_eV_per_atom": -3.09, "structure_is_from": "the Materials Project"}, {"formula": "ZnS", "space_group": "F-43m", "share_of_atoms": 0.096, "formation_energy_eV_per_atom": -0.982, "structure_is_from": "the Materials Project"}, {"formula": "Eu4Zn51", "space_group": "R-3", "share_of_atoms": 0.083, "formation_energy_eV_per_atom": -0.227, "structure_is_from": "the Materials Project"}], "energy_above_that_mixture_meV_per_atom": 222}, "notes_on_the_results": {"notes": ["The states at the Fermi level are averaged over about 0.1 eV. Its bands overlap so little that this average may be what gives it most of them, so they and the Sommerfeld coefficient are only rough.", "Through its 3 O and 3 S, Eu1 shares edges with 6 Eu and 3 V, and corners with 3 Zn and 3 V. Through its 3 O and 3 S, Eu2 shares edges with 6 Eu and 3 Zn, and corners with 3 Zn and 3 V. Through its 1 O and 3 S, Zn shares edges with 3 Eu, and corners with 6 Eu and 6 Zn (Zn–S–Zn 106°). Through its 1 O and 3 S, V shares edges with 3 Eu, and corners with 6 Eu and 6 V (V–S–V 102°).", "The formation energy is relative to distorted bcc Eu (antiferromagnetic in r²SCAN), hcp Zn, bcc V, O₂ molecules and orthorhombic S₈.", "The magnetic order is undecided, since the lowest states are too close to rank with confidence.", "The V ions lie on a symmetry axis and, by a rough count from the net moment, may have their d level partly filled, and no run started from a Jahn–Teller distortion that alternates from ion to ion. So r²SCAN could have missed a gap that needs such a distortion, or an order of the orbitals or charges.", "Any gap is under 0.05 eV, as the valence and conduction bands touch or nearly do. r²SCAN puts europium's filled 4f states too high, which often closes a gap. In that functional the crystal's electrons nearly fill whole bands, so the real one may well be a semiconductor."]}, "run_times": {"relaxation_and_ground_state": ["The learned potential PET-OMat, first guess at the structure, which DFT may not use (8 atoms): 12 s on 4 vCPUs (AMD EPYC).", "r²SCAN single point, 7 runs (8 atoms, spin-polarised): from 8 s (72 k-points) to 15 s (225 k-points, light settings) on 4 vCPUs (AMD EPYC), summing to 89 s.", "r²SCAN single point, 17 runs (spin-polarised): from 7 s (16 atoms, 144 k-points, light settings) to 38 s (32 atoms, 72 k-points, light settings) on 16 vCPUs, summing to 4.9 min.", "r²SCAN relaxation, 3 runs (spin-polarised): from 17 s (8 atoms, 400 k-points, 6 steps) to 36 s (8 atoms, 400 k-points, 7 steps) on 16 vCPUs, summing to 87 s.", "r²SCAN single point with band energies (16 atoms, 441 k-points, bands at 121 k-points, spin-polarised): 50 s on 16 vCPUs (AMD EPYC).", "Together these used 2.0 vCPU-hours."]}}